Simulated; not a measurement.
{"formula": "Li(NH3)BH4", "space_group": "Pnma", "property": "point defect", "of": {"defect": "S on N's site"}, "method": {"name": "DD-RSH-CAM supercell at one k-point, with the atoms held where r²SCAN+rVV10 left them after a search in PBEsol, and corrected for its size", "program": "VASP 6.6.1, with our DFT code for the band gap and the permittivities, and pydefect 0.10.1 for the correction", "known_error": "Seventeen donors' levels were 0.19 eV from measured ones on average, but the six deeper than 0.1 eV were 0.4 off and the worst 1.7."}, "notes": ["Charges from +1 to −1 were calculated, in a supercell of 160 atoms whose images lie 10.5 Å apart. There, at one mean-value k-point, away from Γ, VASP relaxed twelve defect structures with PBEsol, and then, with r²SCAN+rVV10, the best at each charge that the defect held. A relaxation stops, often at its first step in the second functional, once it is predicted to gain under 4 meV more in the first or 8 meV in the second, and that gain is counted. One that runs out of steps may have up to 50 meV left. The size correction (after Kumagai and Oba) uses a static permittivity of 3.2 to 8.5 by axis.", "The remaining notes are on the crystal's structure and ground state.", "The gap in r²SCAN+rVV10 is typically 20 to 30% too narrow, by our tests."], "caution": "Some of these results are doubtful; see the notes after them.", "values": {"host_band_gap_eV": 10.15, "stable_charges": [1, -1], "transition_levels": [{"charges": "+1/-1", "above_valence_band_eV": 5.71, "below_conduction_band_eV": 4.44}]}, "structure": {"cell": {"a": 5.673, "b": 4.392, "c": 14.001}, "sites": [["Li", "4c", 0.1235, 0.25, 0.0737], ["B", "4c", 0.0785, 0.25, 0.8998], ["N", "4c", 0.4235, 0.25, 0.15], ["H", "4c", 0.2629, 0.25, 0.9454], ["H", "4c", 0.3876, 0.25, 0.2212], ["H", "4c", 0.408, 0.25, 0.5459], ["H", "8d", 0.0291, 0.0666, 0.3616], ["H", "8d", 0.0714, 0.0261, 0.8487]], "relaxed_in": "r²SCAN+rVV10", "starting_structure": "a calculated one from the Materials Project"}, "ground_state": {"method": "r²SCAN+rVV10", "program": "our DFT code", "energy_above_hull_meV_per_atom": 0, "magnetic_order": "none"}, "notes_on_the_results": {"notes": ["VASP then ran DD-RSH-CAM on three of the defect's structures and on the perfect cell, with the atoms held. Those are the states that were stable in r²SCAN or might become so, and the hybrid hasn't tested any other charge. The valence-band top is the perfect cell's highest level, moved by r²SCAN's step from its k-point to the true top, and the gap of 10.1 eV is DD-RSH-CAM's by our DFT code. DD-RSH-CAM's share of exact exchange falls from 100% at short range to 45% at long range, which is the inverse of the crystal's electronic permittivity, and is half way between at 0.4 Å.", "As the Fermi level rises through the gap, the defect's charge goes from +1 to −1. (+1/−1) lies 5.71 eV above the valence-band top and 4.44 eV below the conduction-band bottom. It takes more than one electron at once (negative U), and there the charge 0 lies 0.70 eV higher.", "Counting from the valence-band top, the study from r²SCAN+rVV10's energies, in HSE06's gap of 7.4 eV, has (+1/−1) at 3.81 eV. That puts (+1/−1) 3.57 eV below HSE06's conduction-band bottom.", "At a charge of +1, it has 2 H at 1.35 Å, where N had 3 H at 1.02 Å (of which 2 H are now 3.13 Å away), and lies 2.1 Å off the site, and 3 H atoms have moved 1.2 to 1.6 Å off their sites. At a charge of −1, it has 1 H at 1.34 Å, where N had 3 H at 1.02 Å (of which 2 H are now 2.64 to 3.39 Å away), and lies 0.5 Å off the site, and one H atom has moved 3.2 Å away from the defect's site.", "At a charge of +1, DD-RSH-CAM leaves a force of 1.0 eV/Å, net of any in the perfect cell, on an atom, so that state might gain up to some tenths of an eV by relaxing.", "At a charge of +1 it has moved so far that it is really an interstitial beside a vacancy. Only the nearest neighbours are listed, so longer bonds may be left out."]}, "run_times": {"this_property": ["Our DFT code, r²SCAN DFPT permittivity and Born charges with their ground state (40 atoms, 24 k-points, further k-points of its own for the field's response): 15 s on 4 vCPUs (Intel Xeon 6975P-C).", "Our DFT code, RPA@r²SCAN dielectric matrix at one q-point with its ground state (40 atoms, 4 k-points, 1,455 empty bands, 150 eV screening cutoff): 45 s on 16 vCPUs (AMD EPYC).", "Our DFT code, DD-RSH-CAM single point (40 atoms, 18 k-points): 43 s on 16 vCPUs (Intel Xeon).", "Our DFT code, r²SCAN single point (40 atoms, 24 k-points): 7 s on 4 vCPUs (Intel Xeon 6975P-C).", "Our DFT code, r²SCAN single point (40 atoms, 112 k-points): 5 s on 16 vCPUs (AMD EPYC).", "Our DFT code, r²SCAN single point with band energies, 3 runs (40 atoms): from 12 s (64 k-points, bands at 4 k-points) to 17 s (24 k-points, bands at 78 k-points) on 4 vCPUs, summing to 42 s.", "Our DFT code, HSE06 single point (40 atoms, 18 k-points): 31 s on 16 vCPUs (AMD EPYC).", "Our DFT code, r²SCAN DFPT Γ-point phonons, permittivity and Born charges with their ground state (40 atoms, 24 k-points, further k-points of its own for the field's response): 2.1 min on 4 vCPUs (Intel Xeon Platinum 8488C).", "pydefect, finite-size charge corrections, 12 runs: 2 to 4 s each on 4 vCPUs, summing to 36 s.", "Its runs, timed or not, include those on the perfect crystal, and the semilocal search for the defect's structures."]}}